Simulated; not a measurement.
{"formula": "Sr4Mn3O10", "space_group": "Cmce", "property": "electric field gradients and quadrupole couplings", "method": {"name": "r²SCAN+U (U = 1.7 eV on Mn)", "program": "dft", "known_error": "In our tests on 74 crystals, none a known magnet or with a U, 83 quadrupole couplings lay typically 10% from the measured ones, but small ones can be far off, and in four salts with nearly degenerate d orbitals Fe's Mössbauer splittings were mostly 1.6 to 3 times too large."}, "notes": ["The gradients are for atoms at rest. Vzz is the tensor's principal value of largest size. A coupling is the size of eQVzz/h, for the isotope's tabulated quadrupole moment Q (Stone, IAEA, INDC(NDS)-0833, 2021). A site's number counts its element's sites in the structure's order.", "The gradients are those of the magnetic state, whose order, uneven filling of the orbitals or slight distortion can give a site a gradient or an asymmetry that the structure's symmetry forbids. Where it makes a site's atoms differ, the largest is given. An NQR line leaves out the hyperfine field of that order, which would split it.", "The remaining notes are on the crystal's structure and ground state.", "In our tests on oxides, the gap in r²SCAN with a U missed measured ones by 0.5 eV on average, and was about as often too wide as too narrow.", "r²SCAN+U can choose the wrong magnetic order, or give one to a crystal that really has none."], "caution": "Some of these results are doubtful; see the notes after them.", "values": {"sites": {"Sr1": {"Vzz_1e21_V_per_m2": -5.28, "asymmetry": 0.66, "isotope": "87Sr", "quadrupole_coupling_size_MHz": 38.9, "highest_NQR_line_MHz": 6.25}, "Sr2": {"Vzz_1e21_V_per_m2": 3.96, "asymmetry": 0.75, "isotope": "87Sr", "quadrupole_coupling_size_MHz": 29.2, "highest_NQR_line_MHz": 4.64}, "Mn1": {"Vzz_1e21_V_per_m2": 1.51, "asymmetry": 0.9, "Vzz_axis": "along a", "isotope": "55Mn", "quadrupole_coupling_size_MHz": 12.1, "highest_NQR_line_MHz": 3.24}, "Mn2": {"Vzz_1e21_V_per_m2": -1.24, "asymmetry": 0.33, "Vzz_axis": "at 14° to its shortest bond (to O)", "isotope": "55Mn", "quadrupole_coupling_size_MHz": 9.9, "highest_NQR_line_MHz": 2.91}, "O1": {"Vzz_1e21_V_per_m2": 9.62, "asymmetry": 0.18, "isotope": "17O", "quadrupole_coupling_size_MHz": 5.96, "highest_NQR_line_MHz": 1.78}, "O2": {"Vzz_1e21_V_per_m2": -5.58, "asymmetry": 0.76, "isotope": "17O", "quadrupole_coupling_size_MHz": 3.46, "highest_NQR_line_MHz": 0.951}, "O3": {"Vzz_1e21_V_per_m2": 7.49, "asymmetry": 0.13, "isotope": "17O", "quadrupole_coupling_size_MHz": 4.64, "highest_NQR_line_MHz": 1.39}, "O4": {"Vzz_1e21_V_per_m2": -7.19, "asymmetry": 0.14, "isotope": "17O", "quadrupole_coupling_size_MHz": 4.45, "highest_NQR_line_MHz": 1.33}}}, "structure": {"cell": {"a": 5.477, "b": 12.416, "c": 12.589}, "sites": [["Sr", "8f", 0, 0.0319, 0.3581], ["Sr", "8f", 0, 0.239, 0.1146], ["Mn", "4a", 0, 0, 0], ["Mn", "8f", 0, 0.1297, 0.8477], ["O", "8e", 0.25, 0.3828, 0.25], ["O", "8f", 0, 0.0363, 0.1461], ["O", "8f", 0, 0.2259, 0.3454], ["O", "16g", 0.2285, 0.1088, 0.9634]], "relaxed_in": "r²SCAN+U (U = 1.7 eV on Mn)", "starting_structure": "a calculated one from the Materials Project"}, "ground_state": {"method": "r²SCAN+U", "program": "dft", "energy_above_hull_meV_per_atom": 4, "magnetic_order": "antiferromagnetic"}, "notes_on_the_results": {"notes": ["By Löwdin's projections, Mn1's d orbitals hold 5.05 electrons, and dxy + dx²−y² − (dxz + dyz)/2 − dz² is 0.00, with z along the axis of Vzz; Mn2's d orbitals hold 5.04 electrons, and dxy + dx²−y² − (dxz + dyz)/2 − dz² is −0.06, with z along the axis of Vzz. These counts move charge from anions to cations, so they compare only between sites with like neighbours, and to about 0.03 electron. A positive imbalance makes Vzz more positive, but uneven p orbitals, which aren't counted, often outweigh it.", "Where the asymmetry is near 1, Vzz's sign and axis say little.", "The remaining notes are on the crystal's structure and ground state.", "The crystal's relaxation began in space group P222_1 with 68 atoms in the primitive cell, and ended within 0.03 Å of the higher symmetry of space group Cmce.", "In rougher runs, whose k-points may differ, another magnetic order lies only 1.1 meV per Mn above the one that is given, and has a gap in r²SCAN+U that is about 0.5 eV narrower."]}, "run_times": {"this_property": ["r²SCAN+U single point with electric field gradients (68 atoms, 63 k-points, spin-polarised): 3.5 min on 16 vCPUs (Intel Xeon).", "r²SCAN+U single point (68 atoms, 63 k-points, spin-polarised): 2.5 min on 16 vCPUs (AMD EPYC).", "Together these used 96 vCPU-minutes."]}}